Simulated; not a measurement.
{"film": "Mo", "face": "Mo(110)", "precursor": "Mo(PF3)6", "co_reactants": ["O2", "CH3OH"], "about": "A calculated cycle of thermal atomic layer deposition (ALD), in growth on one face of the film itself, so it says nothing of nucleation on another material. Its values are calculated, and use a measurement only where they say so. The precursor and the process may never have been tried, and volatility wasn't calculated. * marks an adsorbed species, (g) a gas and (s) a solid. Formulas show which atoms are joined, and no multiple bonds.", "caveat": "In rev-vdW-DF2's tests of this slab with Cl, CO and an adatom, a finer k-mesh than the energies' moved an energy of adsorption by up to 0.03 eV (1.5%), a wider cell (where the site was the same) by 0.02 eV (0.8%), and more held layers by 0.02 eV (0.9%), where the percentages are of those energies' mean size.", "series": ["Thermal ALD on Mo(110) with O2 and then CH3OH, in which the metal's precursor changes", "Thermal ALD on Mo(110) from Mo(PF3)6, in which the co-reactant changes", "Thermal ALD from Mo(PF3)6 and O2 and then CH3OH, in which the film or its face changes"], "conditions": "Mo(PF3)6 at 10 Pa for 2 s, then O2 at 100 Pa for 10 s, then CH3OH at 100 Pa for 10 s, each followed by 5 s in vacuum.", "method": {"slab": "The slab was cut from the crystal at rev-vdW-DF2's lattice (a = 3.149 Å), and is 6.7 Å thick, with its lowest 50% of atoms held.", "dft": "Plane-wave PAW DFT in our DFT code. Each adsorbed fragment and each step was calculated alone on a slab about 11 to 14 Å wide. Learned potentials proposed poses and paths, and rev-vdW-DF2 gave the structures and the adsorbates' harmonic vibrations. r²SCAN+rVV10, optB88-vdW and RPBE are single points on those. optB88-vdW is close kin to rev-vdW-DF2, so their agreement shows little. RPBE has no dispersion, and can leave a molecule unbound on those structures, which acts as a false barrier to its landing, so its kinetics means little for bulky precursors.", "network": "The steps were listed by rule: the loss of each ligand, the scissions of small fragments, chosen transfers of H and of ligands, and the ways to volatile products. A step outside that list may be faster. A metal complex or silane that any of our cycles doses is taken only in the pose in which it lands, even where a step makes it on the face. Some have a form that is lower by 0.2 to about 2 eV, so such a step can be far too slow. No step here joins C* to C2*, which can matter. ", "rates": "Harmonic transition-state theory, on the adsorbates' own modes less a saddle's lowest, with those under 50 cm⁻¹ raised to that, and ideal gases with their full entropy. There's no tunnelling, and equivalent paths count once. Diffusion and a molecule's landing in its adsorbed state are assumed to have no barrier. An atom joins or leaves a solid, with no barrier, as a bare adatom. On a flat face a lone one usually lies well above the solid, so the last ligand may leave more easily at a real step or island. A metal atom can also do so with one of the face's O, as at a kink, and in a further run with one halogen. Either can give etching, which may or may not be real. Where DFT's layers of a compound film's own elements, or of Al or Zn, gather into islands, atoms also pass straight between those and the solids, which can speed etching as well as growth, though a step's values are a lone adatom's. Other atoms first have to leave theirs.", "simulation": "Our own mean-field rate equations, with 15 sites a nm² and nothing fitted to measurements, ran from the clean face for up to 100 cycles. Residues can go on building up for thousands, so even a growth that isn't marked as still changing may later fall, or stop. By-products never return, one with a metal, Si or B but no C or H leaves no faster than its vapour pressure in that functional allows (where it isn't also a reactant, and the calculated solids and 100 Pa of O2 can make it up; RPBE's is often many powers of ten above the others', and can give false etching), and the face keeps its structure. In a cycle, residues stay on top and block the face, and a solid that their chemical potentials favour is only noted. The precursor was also run by itself, on the steps that all its cycles on this face share, and once more with its metal's carbides, nitrides, oxides and phosphides free to grow and one atomic layer of the film within reach. Any carbon of its own can also become graphite, with no barrier, in a third such run, and in no other. In those three its own O, and its N except on a nitride, are crowded as its other fragments are. No other solid has a surface of its own, so the model can miss the growth of an oxide that ends a real window. The cycles ended sooner only where they repeated exactly, or were very slow to integrate. Any others are marked as still changing if their deposit varied by over 5% plus 0.005 atoms a nm² in the last 30, unless they swing. A swing's mean can depend on the time steps. Bare foreign adatoms that are under 1e-20 a site name no solid, unless the face also holds islands of them, or bare carbon chains.", "crowding": "A fragment's binding weakens as in DFT's layers of it, or of one with the same two or more atoms other than H, and steeply beyond the densest, which a small cell can make too sharp for a large ligand. Any other, and NH3, is raised by the layer's spreading pressure times its van der Waals footprint, and if it's volatile by at most its binding. Any attraction in DFT's layers is left out, unless single atoms gather into islands. A gas with a calculated vapour pressure counts as volatile above 1e-4 Pa, a sharp switch that can itself start or stop the growth. Only this cycle's own layers lend their curves, so another cycle on this face may crowd the same fragment differently. A molecule that may lie on top of the layer takes almost no room, so one that evaporates slowly can pile up past a layer. A metal complex's saddle is raised as its reactants are, and any other by the mean of its two sides. There are no hydrogen bonds between unlike species, so NH3 and H2O are hindered too much. In 5678 of our rev-vdW-DF2 calculations of a fragment or a saddle in a layer of another, made after this rule was chosen, the mean rise was 0.52 eV, and 0.80 eV by this rule, whose mean error was 0.50 eV (77% of the rises' mean size). 40% of those layers were of O, CO, Cl or F, and 75% on pure metals. A full layer can jam, since a step's products need their whole size in it, which can give a false lack of growth. Growth can be very sensitive to those sizes: making one residue 7% smaller cut one cycle's a hundredfold, and giving fragments that differ only in H their own sizes, in place of one, moved some onsets by over 200 K, in several functionals alike. The model also assumes that H crowds only H, that bare metal atoms crowd only each other, that a co-reactant's own O, N, halogen, Si, B, Al or Zn species crowd only each other (but for O beside a halide or oxide precursor), and that all the rest crowd each other. In DFT's layers those groups do crowd each other. The assumption stands in for a real layer's defects and for reactions on top of it, so the groups' amounts can add up to more than a real face holds. One further run has a single group."}, "checks_against_measurements": ["This model missed our pass mark against published processes (70% of each outcome right, and temperatures within 50 K, better than guessing their median and 75% in order). So did an earlier version, whose cases guided its changes. It ran at its own doses, on flat faces, and is fitted to no case, but wasn't built blind to any. Growth counted, self-limited or not, at any temperature that the paper tried, unless one foreign solid stayed favoured. The figures are rev-vdW-DF2's. Its new cases are too few for a pass. Of 6 processes that grew the metal, it grew it in 3, but all of those are just old cases with one more dose. In 6 that grew an oxide or a nitride, it grew no metal, but nothing else either. For 7 precursors, its temperatures of decomposition were a mean 219 K from the published ones (42% of the absolute temperature; +162 K with its sign), or 120 K (23%; +40 K) if their carbon can become graphite, against 85 K for guessing their median. Many of the published ones are only upper bounds, and one is disputed. On the old cases, which are no test of the changes, it grew the metal in 19 of the 24 that did (RPBE in 4, and rev-vdW-DF2 in 2 if every adsorbate crowds every other), and wrongly in 3 of the 11 that didn't. It was off by 78 K (16%; +58 K) in 18 lowest reported temperatures of growth, against 47 K for guessing, and by 267 K (50%; +255 K) in 8 of decomposition, or 126 K (24%; +37 K) with graphite, against 86 K. Temperatures outside 50 to 650 °C count as those ends, and without graphite 9 of the 15 precursors didn't decompose below 650 °C. Most of the processes that grew the metal burn the ligands of Ru, Rh or Ir, and none confirms the model's growth from a chloride, or of a silicide or an aluminide.", "Against the tabulated enthalpies of 26 whole reactions of 12 precursors (halides, carbonyls and RuO₄), for each molecule of precursor, the mean absolute error was 1.57 eV (47% of the mean size) in rev-vdW-DF2, 1.59 (47%) in r²SCAN+rVV10, 1.94 (57%) in optB88-vdW and 1.76 (52%) in RPBE. Every one was too far uphill in every method, so the methods' spread doesn't show this error. VASP repeated three of them in all but RPBE, and was a further 0.05 to 0.36 eV uphill (2% to 13% of the error). In rev-vdW-DF2, 93 differences between them of over 0.3 eV (5.1 on average) were 15% off, and 95% had the right sign. So rev-vdW-DF2 missed our pass mark (0.5 eV and 15%). For 3 that burn two precursors' ligands, the mean absolute error was 5.53 eV (8.9% of the mean size) in rev-vdW-DF2, 4.46 (7.1%) in r²SCAN+rVV10, 5.67 (9.1%) in optB88-vdW and 4.88 (7.8%) in RPBE. So rev-vdW-DF2 missed our pass mark (the same).", "Against 15 barriers of small molecules on Ru, Rh, Ir and NiAl, derived from measurements (three are those of functionals that match molecular beams, one of them RPBE), the mean absolute error was 0.41 eV (46% of the mean size) in rev-vdW-DF2, 0.50 (55%) in r²SCAN+rVV10, 0.35 (39%) in optB88-vdW and 0.16 (18%) in RPBE. On average rev-vdW-DF2 put the 7 from the gas 0.56 eV (77%) too low, the 5 splittings on the surface 0.29 eV (31%) too low and the 3 recombinations 0.28 eV (22%) too high. In rev-vdW-DF2, 29 differences between them of over 0.2 eV (0.87 on average) were 58% off, and 86% had the right sign. So rev-vdW-DF2 missed our pass mark (0.2 eV and 25%, with differences under 50% off and 85% right in sign). RPBE met it. Trends between faces are barely tested. No measured case had a halogen, a precursor or a large ligand, or was on Mo or a silicide.", "Against 9 binding energies of H, O and small molecules on Ru, Rh and Ir, derived from measurements, the mean absolute error was 0.33 eV (29% of the mean size) in rev-vdW-DF2, 0.49 (43%) in r²SCAN+rVV10, 0.33 (29%) in optB88-vdW and 0.29 (25%) in RPBE. In rev-vdW-DF2, all of them were too strong. RPBE's error is mostly that of NH₃ and two alkanes, which it binds too weakly or not at all. In rev-vdW-DF2, 7 differences between them of over 0.2 eV (0.61 on average) were 25% off, and 100% had the right sign. So rev-vdW-DF2 missed our pass mark (0.2 eV and 25%, with differences under 50% off and 85% right in sign). Trends between faces are barely tested. No measured case had a halogen, a precursor or a large ligand, or was on Mo or a compound."], "this_network": {"fragments": 80, "steps": {"with a saddle": 117, "with no saddle on their lowest proposed path": 6, "with an estimated top": 8, "dropped, since a fragment of theirs falls apart by itself": 1}, "layers": 13}, "how_steps_are_given": "Each functional's list is the reaction energy and the barrier (electronic, in eV), and log10 of the rate constant per second at 200, 300 and 400 °C. All are for the bare face, and count from reactants that lie apart, so crowding changes them. A rate is the constant times each reactant's coverage, and a landing's is for one site at its dose's pressure. The bonds and the prefactor are rev-vdW-DF2's, and the prefactor goes with the electronic barrier at 300 °C. The lists of fastest steps rank only scissions, chosen transfers and desorption, and not additions or most other reverse steps, which may be faster.", "cycle": {"simulation": "rev-vdW-DF2's at 400 °C", "outcome": "no growth of Mo", "route": "A closed route for one unit of film, which doesn't run at any useful rate. It's pieced together from the commonest steps in any of that simulation's cycles, with a preference for taking up a co-reactant and for ordinary by-products. On balance this route takes up no CH3OH.", "net": {"reaction": "Mo(PF3)6(g) + 3 O2(g) → Mo(s) + 6 POF3(g)", "electronic energy, and free energy at 200, 300 and 400 °C with each gas at 1 bar, in eV": {"rev-vdW-DF2": [-13.56, -14.93, -15.2, -15.46], "r²SCAN+rVV10": [-14.4, -15.76, -16.03, -16.29], "optB88-vdW": [-13.42, -14.79, -15.06, -15.32], "RPBE": [-13.59, -14.95, -15.22, -15.48]}, "agreement": "The functionals agree on the sign at 300 °C, where they differ by up to 0.97 eV, or 6% of its mean size.", "by_other_methods": {"about": "Enthalpy at 298 K, partly from measurement. The gases and the solid's free atoms are in each method, in Gaussians, with rev-vdW-DF2's vibrations. The atoms condense by their elements' measured enthalpies of sublimation (CRC Handbook, 2000), and a compound forms from its elements in rev-vdW-DF2. It has no spin–orbit coupling, whose lowering of a heavy atom would put deposition further downhill. No rate or simulation uses it. Against the tabulated enthalpies of 12 reductions of gaseous halides and oxides by H₂, the mean absolute error was 0.46 eV (20% of the mean size) in ωB97M-V, 0.55 (23%) in ωB97M(2) and 0.35 (15%) in CCSD(T). So ωB97M-V missed our pass mark (0.5 eV and 15%). On the 26 reactions by which the slabs' methods were checked, the mean absolute error was 0.72 eV (21% of the mean size) in ωB97M-V, 0.85 (25%) in ωB97M(2) and 0.32 (9.4%) in CCSD(T). On the 3 that burn ligands, the mean absolute error was 1.68 eV (2.7% of the mean size) in ωB97M-V, 1.68 (2.7%) in ωB97M(2) and 0.32 (2.1%) in CCSD(T) (on the 1 that gave a value). No scored case had Rh or Ir.", "enthalpy_at_25_°C_eV": {"ωB97M-V": -15.08, "ωB97M(2)": -14.73}}}, "doses": [{"dose": "Mo(PF3)6", "sum": "Mo(PF3)6(g) + 6 O* → Mo(s) + 6 POF3(g)", "steps": [{"step": "Mo(PF3)6(g) → Mo(PF3)6*", "rev-vdW-DF2": [-0.44, 0.0, 2.8, 2.2, 1.9], "r²SCAN+rVV10": [-0.66, 0.0, 3.5, 3.5, 3.4], "optB88-vdW": [-0.65, 0.0, 3.5, 3.5, 3.4], "RPBE": [0.37, 0.37, -5.9, -5.0, -4.3]}, {"step": "Mo(PF3)6* → Mo(PF2)2(PF3)3* + PF3* + 2 F*", "note": "Its top isn't a converged saddle, but is held where a learned potential's was. In DFT further bonds parted beyond its top. No minimum was found for Mo(PF3)5*, whose pieces stand for it.", "rev-vdW-DF2": [-5.94, 1.02, 1.8, 3.6, 4.9], "r²SCAN+rVV10": [-6.55, 0.93, 2.8, 4.5, 5.6], "optB88-vdW": [-5.74, 0.95, 2.6, 4.3, 5.5], "RPBE": [-3.62, 2.18, -10.5, -6.5, -3.7], "log10_prefactor": 12.6}, {"step": "Mo(PF2)2(PF3)3* → Mo(PF2)(PF3)3* + PF2*", "rev-vdW-DF2": [-0.1, 0.36, 9.4, 10.0, 10.5], "r²SCAN+rVV10": [-0.05, 0.4, 9.0, 9.7, 10.2], "optB88-vdW": [-0.09, 0.37, 9.3, 9.9, 10.4], "RPBE": [-0.48, 0.39, 9.0, 9.8, 10.3], "bonds_at_the_saddle": "Mo–P 2.88 Å", "log10_prefactor": 13.2}, {"step": "Mo(PF2)(PF3)3* → Mo(PF2)(PF3)2* + PF3*", "note": "Its lowest proposed path had no saddle. Any further barrier is the height of a pose on that path over the lowest one.", "rev-vdW-DF2": [-0.24, 11.3, 11.7, 12.0], "r²SCAN+rVV10": [-0.22, 0.28, 10.7, 11.3, 11.6], "optB88-vdW": [-0.21, 0.24, 11.2, 11.7, 12.0], "RPBE": [-0.33, 0.22, 11.5, 11.9, 12.1], "log10_prefactor": 13.8}, {"step": "Mo(PF2)(PF3)2* → Mo(PF2)(PF3)* + PF3*", "note": "In DFT further bonds parted beyond its top.", "rev-vdW-DF2": [-0.74, 8.5, 9.2, 9.7], "r²SCAN+rVV10": [-0.88, 0.39, 8.4, 9.1, 9.6], "optB88-vdW": [-0.68, 8.5, 9.2, 9.7], "RPBE": [-0.68, 0.54, 6.8, 7.8, 8.5], "bonds_at_the_saddle": "Mo–F 2.53 Å", "log10_prefactor": 12.5}, {"step": "Mo(PF2)(PF3)* → Mo(PF3)* + PF2*", "rev-vdW-DF2": [0.04, 10.4, 10.8, 11.2], "r²SCAN+rVV10": [0.06, 0.34, 9.5, 10.2, 10.6], "optB88-vdW": [0.03, 0.25, 10.5, 10.9, 11.2], "RPBE": [-0.08, 10.6, 11.1, 11.4], "bonds_at_the_saddle": "Mo–P 2.75 Å", "log10_prefactor": 13.1}, {"step": "Mo(PF3)* → Mo* + PF3*", "note": "Its lowest proposed path had no saddle. Any further barrier is the height of a pose on that path over the lowest one.", "rev-vdW-DF2": [9.9, 10.3, 10.6], "r²SCAN+rVV10": [0.32, 0.33, 9.0, 9.6, 10.0], "optB88-vdW": [0.24, 0.24, 10.2, 10.6, 10.9], "RPBE": [0.25, 0.25, 10.6, 11.1, 11.3], "log10_prefactor": 12.6}, {"step": "PF2* + F* → PF3*", "times": "2", "rev-vdW-DF2": [1.04, 1.3, -1.2, 1.2, 2.9], "r²SCAN+rVV10": [1.12, 1.43, -2.6, 0.1, 1.9], "optB88-vdW": [1.04, 1.31, -1.3, 1.1, 2.9], "RPBE": [0.94, 1.26, -0.8, 1.6, 3.2], "bonds_at_the_saddle": "F–P 2.09 Å", "log10_prefactor": 12.7}, {"step": "PF3* + O* → POF3*", "times": "6", "rev-vdW-DF2": [1.27, 1.32, -1.8, 0.7, 2.4], "r²SCAN+rVV10": [1.25, 1.32, -1.8, 0.7, 2.4], "optB88-vdW": [1.28, 1.33, -1.9, 0.6, 2.3], "RPBE": [1.4, 1.41, -2.8, -0.2, 1.7], "bonds_at_the_saddle": "O–P 1.81 Å", "log10_prefactor": 12.2}, {"step": "POF3* → POF3(g)", "times": "6", "rev-vdW-DF2": [1.75, 1.75, -1.9, 1.3, 3.4], "r²SCAN+rVV10": [1.9, 1.9, -3.4, 0.0, 2.4], "optB88-vdW": [1.79, 1.79, -2.2, 1.0, 3.2], "RPBE": [0.71, 0.71, 9.2, 10.4, 11.2], "log10_prefactor": 16.7}, {"step": "Mo* → Mo(s)", "reaction_energy_eV": {"rev-vdW-DF2": -1.12, "r²SCAN+rVV10": -1.18, "optB88-vdW": -1.03, "RPBE": -0.99}}]}, {"dose": "O2", "sum": "3 O2(g) → 6 O*", "steps": [{"step": "O2(g) → O2*", "times": "3", "rev-vdW-DF2": [-1.65, 0.0, 5.2, 5.1, 5.1], "r²SCAN+rVV10": [-1.42, 0.0, 5.2, 5.1, 5.1], "optB88-vdW": [-1.7, 0.0, 5.2, 5.1, 5.1], "RPBE": [-1.24, 0.0, 5.2, 5.1, 5.1]}, {"step": "O2* → 2 O*, with no saddle by assumption", "times": "3", "note": "Many starts of O2* fell apart as they relaxed on the learned potential PET-MAD, so the simulation lets it split and rejoin with no saddle, beside any path that has one. DFT didn't test that.", "reaction_energy_eV": {"rev-vdW-DF2": -6.85, "r²SCAN+rVV10": -7.38, "optB88-vdW": -6.89, "RPBE": -6.29}}]}]}, "competing_reactions": {"fastest_steps_of_each_reactant_and_ligand": {"Mo(PF3)6*": [{"step": "Mo(PF3)6* → Mo(PF3)6(g)", "rev-vdW-DF2": [0.44, 0.44, 13.0, 13.1, 13.1], "r²SCAN+rVV10": [0.66, 0.66, 11.4, 12.4, 13.1], "optB88-vdW": [0.65, 0.65, 11.5, 12.5, 13.1], "RPBE": [-0.37, 0.0, 13.0, 13.1, 13.1], "log10_prefactor": 17.0}, {"step": "Mo(PF3)6* → Mo(PF2)2(PF3)3* + PF3* + 2 F*", "values": "as above"}], "O2*": [{"step": "O2* → 2 O*", "rev-vdW-DF2": [-6.85, 0.08, 11.6, 11.7, 11.8], "r²SCAN+rVV10": [-7.38, 0.05, 11.9, 12.0, 12.1], "optB88-vdW": [-6.89, 0.08, 11.6, 11.8, 11.9], "RPBE": [-6.29, 0.14, 11.0, 11.2, 11.4], "bonds_at_the_saddle": "O–O 1.30 Å", "log10_prefactor": 12.4}, {"step": "O2* → O2(g)", "rev-vdW-DF2": [1.65, 1.65, -1.2, 1.7, 3.7], "r²SCAN+rVV10": [1.42, 1.42, 1.2, 3.7, 5.4], "optB88-vdW": [1.7, 1.7, -1.8, 1.2, 3.3], "RPBE": [1.24, 1.24, 3.1, 5.3, 6.8], "log10_prefactor": 16.2}], "CH3OH*": [{"step": "CH3OH* → CH3O* + H*", "rev-vdW-DF2": [-1.57, 0.25, 11.6, 11.7, 11.9], "r²SCAN+rVV10": [-1.69, 0.25, 11.5, 11.7, 11.8], "optB88-vdW": [-1.58, 0.28, 11.2, 11.4, 11.6], "RPBE": [-1.29, 0.41, 9.8, 10.3, 10.6], "bonds_at_the_saddle": "O–H 1.18 Å", "log10_prefactor": 13.9}, {"step": "CH3OH* → CH3OH(g)", "rev-vdW-DF2": [0.84, 0.84, 7.7, 9.1, 10.0], "r²SCAN+rVV10": [0.96, 0.96, 6.4, 8.0, 9.1], "optB88-vdW": [0.87, 0.87, 7.4, 8.8, 9.8], "RPBE": [0.27, 0.27, 13.0, 13.1, 13.1], "log10_prefactor": 16.5}, {"step": "CH3OH* → CH2OH* + H*", "rev-vdW-DF2": [-0.56, 0.69, 6.2, 7.2, 7.9], "r²SCAN+rVV10": [-0.66, 0.72, 6.0, 7.0, 7.7], "optB88-vdW": [-0.47, 0.78, 5.3, 6.4, 7.3], "RPBE": [0.91, 3.9, 5.3, 6.3], "bonds_at_the_saddle": "C–H 1.48 Å", "log10_prefactor": 13.3}], "PF3*": [{"step": "PF3* → PF2* + F*", "rev-vdW-DF2": [-1.04, 0.27, 10.2, 10.7, 11.0], "r²SCAN+rVV10": [-1.12, 0.31, 9.7, 10.3, 10.7], "optB88-vdW": [-1.04, 0.27, 10.1, 10.6, 11.0], "RPBE": [-0.94, 0.32, 9.6, 10.2, 10.6], "bonds_at_the_saddle": "F–P 2.09 Å", "log10_prefactor": 13.0}, {"step": "PF3* → PF3(g)", "rev-vdW-DF2": [1.54, 1.54, 0.8, 3.5, 5.3], "r²SCAN+rVV10": [1.88, 1.88, -2.8, 0.5, 2.8], "optB88-vdW": [1.53, 1.53, 0.9, 3.6, 5.4], "RPBE": [0.92, 0.92, 7.5, 9.0, 10.0], "log10_prefactor": 17.1}]}, "the_precursor_alone": {"about": "One dose and purge of the precursor on the clean face at 400 °C, in rev-vdW-DF2's simulation.", "gases_given_off_less_taken_up_per_nm2": {}, "left_on_each_nm2": {}}, "by_thermodynamics": {"about": "Each reactant's most favourable overall reaction by itself or with the film, whatever its rate, among the calculated solids and this network's gases, by rev-vdW-DF2's free energy at 300 °C.", "Mo(PF3)6": {"reaction": "103/5 Mo(s) + Mo(PF3)6(g) → 6 Mo3P(s) + 18/5 MoF5(s)", "electronic energy, and free energy at 200, 300 and 400 °C with each gas at 1 bar, in eV": {"rev-vdW-DF2": [-4.16, -3.54, -3.38, -3.25], "r²SCAN+rVV10": [-4.66, -4.03, -3.88, -3.74], "optB88-vdW": [-4.53, -3.91, -3.76, -3.62], "RPBE": [-2.52, -1.89, -1.74, -1.6]}, "agreement": "The functionals agree on the sign at 300 °C, where they differ by up to 2.14 eV, or 67% of its mean size."}, "O2": {"reaction": "Mo(s) + O2(g) → MoO2(s)", "electronic energy, and free energy at 200, 300 and 400 °C with each gas at 1 bar, in eV": {"rev-vdW-DF2": [-6.27, -5.32, -5.13, -4.94], "r²SCAN+rVV10": [-6.48, -5.53, -5.34, -5.15], "optB88-vdW": [-6.56, -5.61, -5.42, -5.23], "RPBE": [-5.19, -4.23, -4.04, -3.86]}, "agreement": "The functionals agree on the sign at 300 °C, where they differ by up to 1.38 eV, or 28% of its mean size."}, "CH3OH": {"reaction": "5/2 Mo(s) + CH3OH(g) → Mo2C(s) + 1/2 MoO2(s) + 2 H2(g)", "electronic energy, and free energy at 200, 300 and 400 °C with each gas at 1 bar, in eV": {"rev-vdW-DF2": [-1.41, -2.13, -2.19, -2.26], "r²SCAN+rVV10": [-1.32, -2.03, -2.09, -2.16], "optB88-vdW": [-1.53, -2.25, -2.31, -2.38], "RPBE": [-0.63, -1.35, -1.41, -1.48]}, "agreement": "The functionals agree on the sign at 300 °C, where they differ by up to 0.90 eV, or 45% of its mean size."}}, "decomposition_in_the_gas": {"method": "Single points in Gaussian bases in our DFT code, on PBE0-D3(BJ) structures, for the single steps that a search with the learned potential OrbMol-v2 found likeliest. Saddles have transition-state theory's rates, and bonds that break without one a ceiling, from rejoining at every collision. The rates are for 10 Pa of the vapour in 100 Pa of N2, and are forward ones alone, so less is lost where the products rejoin. Surfaces, chains and routes of several steps aren't counted, and can be far faster. Against 5 measured rates of silanes' and aluminium alkyls' eliminations at high pressure, the rates were off by a mean factor of 18.1 in ωB97M-V, 19.8 in PBE0-D3(BJ) and 86.0 in r²SCAN-D4. As free-energy barriers, in ωB97M-V, 8 differences between them of over 0.2 eV (0.68 on average) were 29% off, and 100% had the right sign. So ωB97M-V missed our pass mark (tenfold, with differences under 50% off and 85% right in sign). No transition metal's rate was checked, nor the slowing at low pressure. These rates aren't in the simulation.", "Mo(PF3)6": {"fastest_at_400_°C": "Mo(PF3)6 → Mo(PF3)5 + PF3", "log10 of a ceiling on the calculated channels' forward rate per second at 200, 300 and 400 °C": {"ωB97M-V": [0.9, 4.5, 6.5], "PBE0-D3(BJ)": [0.1, 3.7, 6.2], "r²SCAN-D4": [0.7, 4.3, 6.5], "ωB97M(2)": [-0.1, 3.6, 6.1]}}, "O2": {"fastest_at_400_°C": "O2 → 2 O", "log10 of a ceiling on the calculated channels' forward rate per second at 200, 300 and 400 °C": {"ωB97M-V": [-48.3, -38.7, -32.0], "PBE0-D3(BJ)": [-49.1, -39.4, -32.5], "r²SCAN-D4": [-51.4, -41.2, -34.1], "ωB97M(2)": [-47.9, -38.4, -31.7], "CCSD(T)": [-45.8, -36.6, -30.2]}}, "CH3OH": {"fastest_at_400_°C": "CH3OH → CH3 + OH", "log10 of a ceiling on the calculated channels' forward rate per second at 200, 300 and 400 °C": {"ωB97M-V": [-27.2, -20.1, -15.0], "PBE0-D3(BJ)": [-26.3, -19.3, -14.4], "r²SCAN-D4": [-24.5, -17.9, -13.2], "ωB97M(2)": [-27.5, -20.3, -15.2], "CCSD(T)": [-26.8, -19.7, -14.8]}}}}, "simulated_growth": {"about": "Simulated every 25 °C. Growth is the metal's atoms a nm² in the last cycle, and counts from 0.15. It's unlimited, as in chemical vapour deposition, if it's over 30 or if a dose of the precursor by itself still deposits over a quarter as much after 200 to 1,900 s of it, on the shared steps, which lack any traps or routes that this cycle's add. That deposit may then still be changing, by tenfold or more. What one reactant deposits otherwise is named at about that share, and etching is a net loss of the metal. Such rates assume an endless supply of gas. Self-limited growth needn't be saturated, since the cycle may clear the residues that stop a reactant by itself. A window is where growth is self-limited, the metal's share of the deposit is within 9 at.% of the film's, the precursor doesn't go on depositing with its residues, and no foreign solid is named. One is named only if it's favoured at the end of every dose (in unlimited growth, of the precursor's), among the elements and the incomplete set of compounds, nearly all binary, that were calculated. The face also has to hold over one atom a nm² of each of its foreign elements, even if only in whole ligands, so a solid may be favoured within a window too. Of several, the one that gains most for each of its atoms is named, though another may be more stable. All four functionals put every checked deposition from a halide, a carbonyl or RuO4 too far uphill, by about half of its enthalpy's mean size, so a lack of growth, or etching, may be false even where they agree.", "doubt": "Near or below the simulated amounts of O*, DFT's layers rebuild the face or react, so their saturation is unsure, and a real face may go on reacting.", "rev-vdW-DF2": {"outcomes": {"50 to 75 °C": "no growth of Mo, with solid MoO2 favoured", "100 to 650 °C": "no growth of Mo"}, "°C": [100, 150, 200, 250, 300, 350, 400], "Mo in a cycle": [0, 0, 0, 0, 0, 0, 0], "Mo from the precursor alone": [0, 0, 0, 0, 0, 0, 0], "at_400_°C_where_the_cycles_give_no_growth": {"left_on_each_nm2": {"O*": 14, "C2*": 5.5, "C*": 1.6}}}, "r²SCAN+rVV10": {"outcomes": {"50 to 300 °C": "no growth of Mo, with solid MoO2 favoured", "325 to 650 °C": "no growth of Mo"}, "°C": [100, 150, 200, 250, 300, 350, 400], "Mo in a cycle": [0, 0, 0, 0, 0, 0, 0], "Mo from the precursor alone": [0, 0, 0, 0, 0, 0, 0], "at_400_°C_where_the_cycles_give_no_growth": {"left_on_each_nm2": {"O*": 14, "C2*": 6.3, "C*": 0.79}, "most_limiting_step": "Mo(PF3)6* → Mo(PF2)2(PF3)3* + PF3* + 2 F*, in the dose and purge of Mo(PF3)6. Its barrier on the bare face is 0.93 eV. Made ten times faster both ways, it raises the growth a few cycles later from 3.1e-08 to 3.1e-07, the most of 60 tried that pile up no residue. Over the last 20 of 200 more cycles the mean growth is 3.1e-07 with that haste, and 3.1e-08 without."}}, "optB88-vdW": {"outcomes": {"50 to 200 °C": "no growth of Mo, with solid MoO2 favoured", "225 °C": "no growth of Mo", "250 to 300 °C": "no growth of Mo, with solid MoO2 favoured", "325 to 650 °C": "no growth of Mo"}, "°C": [100, 150, 200, 250, 300, 350, 400], "Mo in a cycle": [0, 0, 0, 0, 0, 0, 0], "Mo from the precursor alone": [0, 0, 0, 0, 0, 0, 0], "at_400_°C_where_the_cycles_give_no_growth": {"left_on_each_nm2": {"O*": 14, "C2*": 5.2, "C*": 1.9}, "most_limiting_step": "Mo(PF3)6* → Mo(PF2)2(PF3)3* + PF3* + 2 F*, in the dose and purge of Mo(PF3)6. Its barrier on the bare face is 0.95 eV. Made ten times faster both ways, it raises the growth a few cycles later from 2.2e-08 to 2.2e-07, the most of 69 tried that pile up no residue. Over the last 20 of 200 more cycles the mean growth is 2.2e-07 with that haste, and 2.2e-08 without."}}, "RPBE": {"outcomes": {"50 °C": "no growth of Mo, with solid Mo4O11 favoured", "75 °C": "no growth of Mo, with solid MoO2 favoured", "100 to 650 °C": "no growth of Mo"}, "°C": [100, 150, 200, 250, 300, 350, 400], "Mo in a cycle": [0, 0, 0, 0, 0, 0, 0], "Mo from the precursor alone": [0, 0, 0, 0, 0, 0, 0], "at_400_°C_where_the_cycles_give_no_growth": {"left_on_each_nm2": {"O*": 14, "C2*": 1.6, "C*": 0.39}}}, "rev-vdW-DF2, if every adsorbate crowds every other": {"50 to 650 °C": "no growth of Mo, with solid MoO2 favoured"}, "rev-vdW-DF2, if a metal atom can join or leave the film with one halogen, as at a kink": {"50 to 75 °C": "no growth of Mo, with solid MoO2 favoured", "100 to 650 °C": "no growth of Mo"}}, "one_simulated_cycle": {"about": "Cycle 6 of rev-vdW-DF2's simulation at 400 °C, on each nm². Only the largest amounts are given.", "doses": [{"dose": "Mo(PF3)6", "gases_given_off_less_taken_up": {"CO(g)": 0.026}, "left_after_its_purge": {"O*": 14, "C2*": 5.5, "C*": 1.6}}, {"dose": "O2", "gases_given_off_less_taken_up": {"O2(g)": -13, "CO2(g)": 13, "CO(g)": 0.0072}, "left_after_its_purge": {"O*": 15}}, {"dose": "CH3OH", "gases_given_off_less_taken_up": {"H2(g)": 3600, "CH3OH(g)": -1800, "CO(g)": 1800, "CO2(g)": 14, "HCHO(g)": 0.025}, "left_after_its_purge": {"O*": 14, "C2*": 5.5, "C*": 1.6}}]}, "simulated_window_up_to_400_°C": {"rev-vdW-DF2": "none", "r²SCAN+rVV10": "none", "optB88-vdW": "none", "RPBE": "none", "agreement": "No functional has one.", "rev-vdW-DF2, if every adsorbate crowds every other": "none", "rev-vdW-DF2, if a metal atom can join or leave the film with one halogen, as at a kink": "none"}}